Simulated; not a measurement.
{"formula": "AlIrF6", "space_group": "R-3", "property": "relaxed structure and formation energy", "method": {"name": "r²SCAN", "program": "our DFT code", "known_error": "On oxides and halides in our tests, it missed measured formation enthalpies by 0.07 eV per atom and volumes by 1% on average. Its competing phases and elements may have used any of our builds. Put on one zero, their energies agreed within 0.13 meV per atom in nine of ten, but about one magnetic run in fifty ended in another state."}, "notes": ["A learned potential took the relaxation's first steps, and DFT finished it. No distortion of lower symmetry was looked for, except any that an order of spins or orbitals brings, so the crystal may be unstable against one.", "The values with spin–orbit coupling rest on a further run, with no atom moved. All the others leave it out. In our tests on six compounds, our DFT code and VASP differed by 0.01 eV per atom on average in the coupling's effect on the formation energy.", "The hull is built from a list of measured and predicted phases of these elements, in the same method. Most of those were relaxed by a learned potential and then loosely by DFT, which in a few left the potential's cell as it was.", "In our tests the cohesive energies of 22 transition metals missed by 0.4 eV per atom on average, and a compound carries its elements' errors in proportion.", "The formation energy is relative to fcc Al, fcc Ir and F₂ molecules.", "Our list of phases has no other structure of this formula, so none was compared.", "In our tests on compounds of Rh, Ir, Pd, Pt or Au with oxygen or a halogen, the gap in r²SCAN was typically 30 to 50% narrower than HSE06's, which may itself be too wide.", "With spin–orbit coupling a gap in r²SCAN is usually too narrow, so it needn't be nearer the real one than the gap without."], "structure": {"cell": {"a": 4.876, "c": 13.167}, "sites": [["Al", "3a", 0, 0, 0], ["Ir", "3b", 0, 0, 0.5], ["F", "18f", 0.0216, 0.3722, 0.7454]], "relaxed_in": "r²SCAN", "before_relaxation": {"source": "a calculated one from the Alexandria database", "space_group": "R-3", "cell": {"a": 5.004, "c": 13.285}, "sites": [["Al", "3a", 0, 0, 0], ["Ir", "3b", 0, 0, 0.5], ["F", "18f", 0.0205, 0.3818, 0.7454]]}}, "values": {"formation_energy_eV_per_atom": -2.664, "energy_above_hull_meV_per_atom": 38, "cohesive_energy_eV_per_atom": 4.66, "band_gap_eV": 2.88, "gap_is_direct": true, "least_direct_gap_eV": 2.88, "density_g_per_cm3": 6.12, "volume_Å3_per_atom": 11.3, "magnetic_order": "none", "formation_energy_with_spin_orbit_eV_per_atom": -2.681, "band_gap_with_spin_orbit_eV": 2.55, "least_direct_gap_with_spin_orbit_eV": 2.65, "dimensions_of_bonding": 3, "is_polar": false, "nearest_neighbours_Å": {"Al–F": 1.81, "Ir–F": 2.01}, "neighbours": {"Al": "6 F at 1.81 Å [AlF₆ octahedron]", "Ir": "6 F at 2.01 Å [IrF₆ octahedron]", "F": "1 Al at 1.81 Å and 1 Ir at 2.01 Å (Al–F–Ir 138°)"}, "shortest_distances_of_other_pairs_Å": {"Al–Ir": 3.57}, "lowest_mixture_of_other_formulas": [{"formula": "AlF3", "space_group": "R-3c", "share_of_atoms": 0.5, "formation_energy_eV_per_atom": -3.87, "structure_is_from": "the Materials Project"}, {"formula": "IrF3", "space_group": "R-3c", "share_of_atoms": 0.5, "formation_energy_eV_per_atom": -1.534, "structure_is_from": "the Materials Project"}], "energy_above_that_mixture_meV_per_atom": 38}, "notes_on_the_results": {"notes": ["Through its 6 F, Al shares corners with 6 Ir. Through its 6 F, Ir shares corners with 6 Al.", "No moments survive from a start with parallel spins.", "The band gap is direct, at the zone-boundary point k = (0, 0.5, 1). Here k is in the reciprocal axes of the conventional cell."]}, "run_times": {"relaxation_and_ground_state": ["The learned potential PET-MAD, first guess at the structure, which DFT may not use (8 atoms): 18 s on 4 vCPUs (AMD EPYC).", "Our DFT code, r²SCAN single point, 3 runs (8 atoms): from 5 s (4×4×4 k-mesh) to 7 s (432 k-points) on 4 vCPUs (AMD EPYC), summing to 18 s.", "Our DFT code, r²SCAN relaxation (8 atoms, 100 k-points, 6 steps): 8 s on 4 vCPUs (AMD EPYC).", "Our DFT code, r²SCAN single point with band energies, 3 runs (8 atoms, 100 k-points): from 6 s (bands at 24 k-points) to 8 s (bands at 145 k-points) on 4 vCPUs (AMD EPYC), summing to 20 s.", "Our DFT code, r²SCAN+SOC single point with band energies (8 atoms, 4×4×4 k-mesh, bands at 10 k-points): 6 s on 4 vCPUs (AMD EPYC).", "Our DFT code, r²SCAN+SOC single point with band energies (8 atoms, 4×4×4 k-mesh, with a search for the band edges over many further k-points): 5 s on 16 vCPUs (AMD EPYC).", "Together these used 6.0 vCPU-minutes."]}}